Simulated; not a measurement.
{"formula": "SrIrPdGa2", "space_group": "P4/nmm", "property": "electric field gradients and quadrupole couplings", "method": {"name": "r²SCAN", "program": "our DFT code", "known_error": "These runs use's own PAW data, which differ from the ground state's."}, "notes": ["The gradients are for atoms at rest. Vzz is the tensor's principal value of largest size. A coupling is the size of eQVzz/h, for the isotope's tabulated quadrupole moment Q (Stone, IAEA, INDC(NDS)-0833, 2021). A site's number counts its element's sites in the structure's order.", "Spin–orbit coupling is left out, which can move the gradients at and beside Ir. In our tests it moved some heavy elements' by next to nothing, and Bi's in Bi₂Se₃ by over half."], "caution": "Some of these results are doubtful; see the notes after them.", "values": {"sites": {"Sr": {"Vzz_1e21_V_per_m2": -0.82, "asymmetry": 0.0, "isotope": "87Sr", "quadrupole_coupling_size_MHz": 6.07, "highest_NQR_line_MHz": 1.01}, "Ir": {"Vzz_1e21_V_per_m2": 25.2, "asymmetry": 0.0, "Vzz_axis": "along c", "isotope": "191Ir", "quadrupole_coupling_size_MHz": 496, "highest_NQR_line_MHz": 248}, "Pd": {"Vzz_1e21_V_per_m2": -3.69, "asymmetry": 0.0, "isotope": "105Pd", "quadrupole_coupling_size_MHz": 58.9, "highest_NQR_line_MHz": 17.7}, "Ga1": {"Vzz_1e21_V_per_m2": -0.37, "asymmetry": 0.0, "isotope": "69Ga", "quadrupole_coupling_size_MHz": 1.54, "highest_NQR_line_MHz": 0.771}, "Ga2": {"Vzz_1e21_V_per_m2": 0.53, "asymmetry": 0.0, "isotope": "69Ga", "quadrupole_coupling_size_MHz": 2.18, "highest_NQR_line_MHz": 1.09}}}, "structure": {"origin_choice": 2, "cell": {"a": 4.361, "c": 10.248}, "sites": [["Sr", "2c", 0.25, 0.25, 0.2365], ["Ir", "2a", 0.75, 0.25, 0], ["Pd", "2c", 0.25, 0.25, 0.6277], ["Ga", "2b", 0.75, 0.25, 0.5], ["Ga", "2c", 0.25, 0.25, 0.8819]], "relaxed_in": "r²SCAN", "starting_structure": "a calculated one from the Open Quantum Materials Database"}, "ground_state": {"method": "r²SCAN", "program": "our DFT code", "energy_above_hull_meV_per_atom": 33, "magnetic_order": "none"}, "notes_on_the_results": {"notes": ["By Löwdin's projections in our DFT code, Ir's d orbitals hold 8.15 electrons, and dxy + dx²−y² − (dxz + dyz)/2 − dz² is −0.23, with z along the axis of Vzz. These counts move charge from anions to cations, so they compare only between sites with like neighbours, and to about 0.03 electron. A positive imbalance makes Vzz more positive, but uneven p orbitals, which aren't counted, often outweigh it.", "The gradient at Pd is what is left of large parts that cancel. In our repeats of gradients over 0.3 × 10²¹ V/m² that passed our other checks, our DFT code's and VASP's sizes differed by over a quarter at 3 of 36 sites of Pd.", "The gradient at Ir is less sure than the known error says.", "At Sr, Pd, Ga1 and Ga2, a coarser mesh of k-points may change the gradient by up to a quarter, or by 0.04 × 10²¹ V/m² where it is small."]}, "run_times": {"this_property": ["Our DFT code, r²SCAN single point with electric field gradients (10 atoms, 2,028 k-points): 80 s on 4 vCPUs (Intel Xeon).", "Our DFT code, r²SCAN single point with electric field gradients on a coarser k-mesh as a check (10 atoms, 968 k-points): 46 s on 4 vCPUs (Intel Xeon).", "Our DFT code, r²SCAN single point (10 atoms, 432 k-points): 33 s on 4 vCPUs (AMD EPYC).", "Together these used 11 vCPU-minutes."]}}